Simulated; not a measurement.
{"formula": "Ag3Zn", "space_group": "P4/mmm", "property": "electric field gradients and quadrupole couplings", "method": {"name": "r²SCAN", "program": "dft", "known_error": "In our tests on 74 crystals, 83 quadrupole couplings of various elements lay typically 10% from the measured ones, and within 25% four times in five, though small ones can be far off."}, "notes": ["The gradients are for atoms at rest. Vzz is the tensor's principal value of largest size. A coupling is the size of eQVzz/h, for the isotope's tabulated quadrupole moment Q (Stone, IAEA, INDC(NDS)-0833, 2021). A site's number counts its element's sites in the structure's order."], "caution": "Some of these results are doubtful; see the notes after them.", "structure": {"cell": {"a": 2.917, "c": 7.715}, "sites": [["Ag", "1a", 0, 0, 0], ["Ag", "2h", 0.5, 0.5, 0.2657], ["Zn", "1b", 0, 0, 0.5]], "relaxed_in": "r²SCAN", "starting_structure": "a calculated one from the Alexandria database"}, "values": {"sites": {"Ag1": {"Vzz_1e21_V_per_m2": 0.17, "asymmetry": 0.0}, "Ag2": {"Vzz_1e21_V_per_m2": 1.25, "asymmetry": 0.0}, "Zn": {"Vzz_1e21_V_per_m2": -0.99, "asymmetry": 0.0, "Vzz_axis": "along c", "isotope": "67Zn", "quadrupole_coupling_size_MHz": 2.93, "highest_NQR_line_MHz": 0.88}}}, "ground_state": {"method": "r²SCAN", "program": "dft", "energy_above_hull_meV_per_atom": 11, "magnetic_order": "none"}, "notes_on_the_results": {"notes": ["At Ag1 and Ag2, a coarser mesh of k-points may change the gradient by up to a quarter, or by 0.04 × 10²¹ V/m² where it is small."]}, "run_times": {"this_property": ["r²SCAN single point with electric field gradients (4 atoms, 14,580 k-points): 10 s on 16 vCPUs (AMD EPYC).", "r²SCAN single point with electric field gradients (4 atoms, 6,174 k-points): 64 s on 4 vCPUs (Intel Xeon).", "Together these used 6.9 vCPU-minutes."]}}